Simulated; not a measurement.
{"formula": "ScRhF6", "space_group": "R-3", "property": "point defect", "of": {"defect": "Zn on Sc's site"}, "method": {"name": "HSE06 supercell at one k-point, with the atoms held where r²SCAN left them after a search in PBEsol, and corrected for its size", "program": "VASP 6.6.1, with our DFT code for the band gap and the permittivities, and pydefect 0.10.1 for the correction", "known_error": "Only two deep acceptors' levels were checked, which were 0.06 and 0.13 eV deeper than measured; it binds localised holes less deeply than our study in r²SCAN, by up to 2 eV in the widest gaps."}, "notes": ["Charges from +1 to −1 were calculated, in a supercell of 64 atoms whose images lie 10.2 Å apart. There, at one k-point, VASP relaxed seven defect structures with PBEsol, and then, with r²SCAN, the best at each charge that the defect held. A relaxation stops, often at its first step in the second functional, once it is predicted to gain under 4 meV more in the first or 8 meV in the second, and that gain is counted. One that runs out of steps may have up to 50 meV left. The size correction (after Kumagai and Oba) uses a static permittivity of 6.0 to 6.7 by axis.", "The remaining notes are on the crystal's structure and ground state.", "In our tests on compounds of Rh, Ir, Pd, Pt or Au with oxygen or a halogen, the gap in r²SCAN was typically 30 to 50% narrower than HSE06's, which may itself be too wide."], "caution": "Some of these results are doubtful; see the notes after them.", "structure": {"cell": {"a": 5.121, "c": 13.945}, "sites": [["Sc", "3a", 0, 0, 0], ["Rh", "3b", 0, 0, 0.5], ["F", "18f", 0.0053, 0.3712, 0.2494]], "relaxed_in": "r²SCAN", "starting_structure": "a calculated one, made by putting other elements into a structure from the Materials Project or the Crystallography Open Database and relaxing it with the learned potential PET-OMat"}, "values": {"stable_charges": null, "transition_levels": null}, "ground_state": {"method": "r²SCAN", "program": "our DFT code", "energy_above_hull_meV_per_atom": 22, "magnetic_order": "none"}, "notes_on_the_results": {"notes": ["VASP then ran HSE06 on four of the defect's structures and on the perfect cell, with the atoms held. Those are the states that were stable in r²SCAN or might become so, and the hybrid hasn't tested any other charge. The valence-band top is the perfect cell's highest level, moved by r²SCAN's step from its k-point to the true top, and the gap of 4.3 eV is HSE06's by our DFT code.", "Its levels in HSE06 aren't settled, since not every run finished soundly.", "Counting from the valence-band top, the study from r²SCAN's energies, in the same gap, has (0/−1) at 1.74 eV.", "These further numbers aren't settled. By HSE06's own states, at 0 and −1, (0/−1) lies 0.93 eV above the valence-band top."]}, "run_times": {"this_property": ["Our DFT code, r²SCAN single point (8 atoms, 98 k-points): 6 s on 4 vCPUs (Intel Xeon).", "Our DFT code, HSE06 single point with band energies (8 atoms, 98 k-points, bands at 3 k-points): 28 s on 16 vCPUs (Intel Xeon).", "Our DFT code, r²SCAN single point with band energies (8 atoms, 6×6×6 k-mesh, bands at 4 k-points): 6 s on 4 vCPUs (Intel Xeon).", "Our DFT code, r²SCAN DFPT Γ-point phonons, permittivity and Born charges with their ground state (8 atoms, 162 k-points, 648-point k-mesh for the field's response in a reduced basis): 2.9 min on 16 vCPUs (Intel Xeon).", "pydefect, finite-size charge corrections, 13 runs: 2 to 3 s each on 4 vCPUs, summing to 29 s.", "Its runs, timed or not, include those on the perfect crystal, and the semilocal search for the defect's structures."]}}